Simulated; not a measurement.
{"formula": "ZnMo2O7", "space_group": "P2_1", "property": "quasiparticle band gap", "method": {"name": "G₀W₀ from r²SCAN with the DFT code's correction for the incomplete basis and the self-energy's off-diagonal terms, without phonons or spin–orbit coupling, but for the values that name the coupling", "program": "The DFT code, with the basis correction and the off-diagonal terms from", "known_error": "In our tests on 8 compounds of Zn, G₀W₀ from r²SCAN with the basis correction and the self-energy's diagonal alone missed 4 measured band gaps by 0.3 eV on average (by 11% in the median) and by 0.6 at worst, and was too wide in 3 and too narrow in 1. It lay from 0.13 eV below to 1.20 eV above the 4 measured optical gaps, which excitons can lower, and differed from them by 18% in the median. Spin–orbit coupling was included in those tests. This record also has the off-diagonal terms, which usually narrow the gaps of Zn's oxides. With them and with spin–orbit coupling, in 3 compounds of Zn, G₀W₀ from r²SCAN missed 3 measured band gaps by 0.2 eV on average (by 9% in the median) and by 0.3 at worst, and was too wide in 2 and too narrow in 1."}, "notes": ["For the gap with spin–orbit coupling, each band edge is moved as the coupling moves it in r²SCAN.", "Excitons absorb light below this gap: by some tens of meV in a covalent semiconductor, by up to several tenths of an eV in an oxide, and by 1 to 4 eV where molecular ions or separate groups, such as NO₂⁻ or VO₄³⁻, hold them.", "Coordinates of k are in the reciprocal axes of the conventional cell."], "caution": "Some of these results are doubtful; see the notes after them.", "values": {"band_gap_eV": 5.81, "gap_type": "indirect, but nearly direct", "valence_top_at": "zone-boundary point k = (0, 0, 0.5)", "conduction_bottom_at": "zone-boundary point k = (0.5, 0, 0)", "least_direct_gap_eV": 5.85, "least_direct_gap_at": "zone-boundary point k = (0.5, 0, 0)", "numerical_error_eV": 0.25, "quasiparticle_weight_at_valence_top": 0.74, "quasiparticle_weight_at_conduction_bottom": 0.78, "gap_between_the_same_states_in_r²SCAN_eV": 3.81, "gap_between_the_same_states_with_bare_exchange_eV": 14.1, "band_gap_with_spin_orbit_eV": 5.8, "least_direct_gap_with_spin_orbit_eV": 5.84}, "structure": {"cell": {"a": 5.303, "b": 8.843, "c": 7.757, "beta": 84.76}, "sites": [["Zn", "2a", 0.148, 0, 0.3988], ["Mo", "2a", 0.3249, 0.4749, 0.8893], ["Mo", "2a", 0.3853, 0.6155, 0.3385], ["O", "2a", 0.0248, 0.5058, 0.8195], ["O", "2a", 0.1965, 0.4894, 0.4658], ["O", "2a", 0.2543, 0.7882, 0.409], ["O", "2a", 0.3099, 0.0889, 0.5983], ["O", "2a", 0.4023, 0.2853, 0.8654], ["O", "2a", 0.3266, 0.5333, 0.1191], ["O", "2a", 0.4558, 0.0772, 0.244]], "relaxed_in": "r²SCAN", "starting_structure": "a calculated one from the Alexandria database"}, "ground_state": {"method": "r²SCAN", "program": "dft", "energy_above_hull_meV_per_atom": 52, "band_gap_eV": 3.67, "magnetic_order": "none"}, "notes_on_the_results": {"notes": ["Other k-points, in another valley or along a flat band, lie so near an edge in energy that whether the gap is direct is too close to tell. Taken at face value, the valence band is 0.03 eV lower at the zone-boundary point k = (0.5, 0, 0.5) than at the zone-boundary point k = (0, 0, 0.5), and the conduction band is 0.02 eV higher at the zone-boundary point k = (0.5, 0, 0.5) than at the zone-boundary point k = (0.5, 0, 0).", "In r²SCAN the valence-band top is at the zone-boundary point k = (0.5, 0, 0), where G₀W₀'s band is too near its own top to tell which is higher.", "In r²SCAN, G₀W₀'s two edge states lie 0.15 eV farther apart than r²SCAN's own band edges.", "On 16 k-points, with the screening and the empty bands cut off at 100 eV, G₀W₀'s gap is an unconverged 5.92 eV between the two states that form the edges with the basis correction, but before the bands mix. Extrapolating the mesh, from 8 and 16 points, changes that by −0.02 eV. The DFT code's own correction for the incomplete basis, taken from two further runs on that finer mesh, one without it and one with it and with the program's own choice of bands and screening cutoff, changes it by −0.03 eV. The self-energy's off-diagonal terms, which let the bands mix, are from one more run on that mesh, and change the gap by −0.06 eV. The numerical error is about ±0.25 eV, mostly from the basis. The basis's share of that error isn't measured for this crystal, but is taken as 40% of the correction, and at least 0.25 eV. That of the mixing isn't estimated, and is left out.", "Where r²SCAN mixes Zn's filled 3d levels into the valence top, the off-diagonal terms can undo part of that and raise the top, though no second code has checked by how much.", "The weights Z, the gaps between the same states and any remark on the bands' order are for the states before they mix.", "The compact d levels of Zn converge very slowly with the basis in GW, so where they form a band edge, the gap rests on the DFT code's correction for that basis, and may be off by a few tenths of an eV. Its accuracy isn't established for Zn, where the error may be larger.", "Spin–orbit coupling changes r²SCAN's gap by under 0.02 eV.", "The quasiparticle equation is linearised, but for the off-diagonal terms' effect, which is the difference between its roots with and without them. The weights Z are from the runs without the basis correction.", "The DFT code gives the quasiparticle levels and their correction for the basis, and our own scripts extrapolate them in k-points and interpolate them onto a denser mesh of k-points.", "The remaining notes are on the crystal's structure and ground state.", "The crystal's relaxation moved far from the starting structure."]}, "run_times": {"this_property": ["G₀W₀@r²SCAN quasiparticle energies with their ground state (20 atoms, 8 k-points, 904 bands, 100 eV screening cutoff): 2.0 min on 4 vCPUs (AMD EPYC).", "G₀W₀@r²SCAN quasiparticle energies with their ground state (20 atoms, 16 k-points, 904 bands, 100 eV screening cutoff): 1.7 min on 16 vCPUs (AMD EPYC).", "r²SCAN single point with band energies, 2 runs (20 atoms, 36 k-points): 21 s (bands at 1 k-point) and 23 s (bands at 3 k-points) on 4 vCPUs (AMD EPYC).", "G₀W₀@r²SCAN quasiparticle energies without the basis correction, with their ground state (20 atoms, 16 k-points, 904 bands, 100 eV screening cutoff): 4.8 min on 4 vCPUs (Intel Xeon).", "G₀W₀@r²SCAN quasiparticle energies with the basis correction, with their ground state (20 atoms, 16 k-points, 570 bands, 101 eV screening cutoff): 4.0 min on 4 vCPUs (Intel Xeon).", "G₀W₀@r²SCAN quasiparticle energies with the basis correction and off-diagonal terms, with their ground state (20 atoms, 16 k-points, 570 bands, 101 eV screening cutoff): 4.8 min on 4 vCPUs (Intel Xeon).", "r²SCAN+SOC single point with band energies (20 atoms, 36 k-points, with a search for the band edges over many further k-points): 39 s on 16 vCPUs (AMD EPYC).", "Together these used 1.7 vCPU-hours."]}}